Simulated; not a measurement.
{"property": "adsorption energy beyond DFT", "adsorbate": "Hacac", "adsorbate_name": "acetylacetone (enol)", "adsorbate_formula": "C5H8O2", "surface": "α-cristobalite SiO₂(101) with 4.9 single silanols per nm²", "series": ["Adsorption of the β-diketones on α-cristobalite SiO₂(101) with 4.9 single silanols per nm², changing the end groups", "Adsorption of Hacac on hydroxylated crystalline oxides, changing the oxide", "Adsorption of Hacac on hydroxylated SiO₂, changing its form and face", "Adsorption of Hacac on the metals, nitrides and oxides that meet in selective deposition, changing the surface", "Adsorption of Hacac on α-cristobalite SiO₂(101), changing how the surface is ended"], "definition": "The energy of the slab with one adsorbate, less those of the relaxed clean slab and the free adsorbate, so that a negative one means binding. It has no zero-point, thermal or spin–orbit term.", "slab": "The slab was cut from the bulk crystal, with two sheets of tetrahedra. Its lowest layers are held at the bulk's places, and their cut bonds are capped with H. Its top was annealed with the learned potential PET-MAD-S 1.6, and r²SCAN+rVV10 then chose among several forms. Its cell has 64 O, 32 Si and 16 H, and one adsorbate on one side, which is 0.61 per nm².", "structures": "A value beyond DFT is from single points on r²SCAN+rVV10's lattice and structures, and not at its own minimum. The structure with the adsorbate is the lowest found in which it stays whole, from poses that learned potentials proposed. No atom of it is within bonding distance of the surface. It accepts 2 hydrogen bonds.", "methods": {"RPA": "Exact exchange and the RPA's correlation on PBEsol's orbitals, with PAW, cutoffs of 570 eV for the orbitals and 200 eV for the response, and the DFT code's own corrections for that cutoff and for the mesh. It takes the whole slab, without spin, in a cell 22 Å high, with the Γ point, and the free adsorbate in a box. rSE adds renormalised single excitations.", "CCSD(T)-corrected": "The slab's value in RPA+rSE, plus CCSD(T)'s less RPA+rSE's on the slab's atoms that lie round the adsorbate, which are cut alike from the clean slab. With H on their 15 cut bonds they make a cluster of 2 separate pieces, H14O8Si6 and H4O2Si. CCSD(T) is MP2, extrapolated from triple- and quadruple-zeta sets with half of the counterpoise correction, plus its difference from MP2 in the smaller set, with frozen cores, frozen natural orbitals and a tolerance of 1 meV. The sets are correlation-consistent, with diffuse functions on O. The cluster's RPA is extrapolated like its MP2, and its functionals take the larger set.", "the functionals": "Plane-wave PAW DFT, with a dipole correction and Gaussian smearing of 0.01 eV, extrapolated to none. r²SCAN+rVV10 relaxed the slabs at a cutoff of 570 eV with the Γ point. rev-vdW-DF2, RPBE-D3, HSE06-D3 and ωB97M-V are self-consistent single points on those structures, at 510 eV (570 for ωB97M-V). D3 is the dftd3 library's, with zero damping for RPBE and Becke–Johnson damping for HSE06. The free adsorbate is in a box, at Γ, relaxed from a conformer that the learned potential OrbMol chose. The DFT code's cutoffs are the middle of a smooth edge, and its single points have its search for lower electronic states. The slab's runs have no spin, and that with the adsorbate was tested for a magnetic state."}, "known_errors": {"beyond DFT": "Against 14 measured energies of small molecules on hydroxylated silica, CCSD(T)-corrected erred by 0.43 eV (79%) on average, nearly all by binding too strongly, which missed our marks; r²SCAN+rVV10 erred by 0.51 eV (95%) in the same cases. All but one set a powder against the best site of one patch of glass, which is a hollow or a strained Si. In tests of convergence alone, a finer mesh or a higher response cutoff moved the RPA by 0.01 eV (1%) on average. A larger cluster moved the corrected value by 0.01 eV (1%). It also keeps the difference between RPA+rSE in plane waves and in Gaussians, which was 0.02 eV (2%) on average and 0.09 eV at most.", "the functionals": "Against 14 measured energies of small molecules on hydroxylated silica, r²SCAN+rVV10 failed our check. It missed them by 0.51 eV on average (95% of their mean), mostly binding too strongly, and changes between like cases by 0.30 eV (326%). The other methods' errors in the energies were 83% in rev-vdW-DF2, 78% in RPBE-D3, 101% in HSE06-D3 and 93% in ωB97M-V. All but one of those cases set a powder against the best site of a small patch of glass, which has deep hollows and strained Si. They leave out additions across a Si–O bond, by a rule made after the first results. On quartz, the one crystal, r²SCAN+rVV10's error was 5%. In 76 adsorptions of molecules on silicon and, less often, its oxide and nitride, mostly weak ones, the mean differences from our values corrected to CCSD(T) were 8% (0.05 eV) for r²SCAN+rVV10, 10% for rev-vdW-DF2, 12% for ωB97M-V, 15% for RPBE-D3 and 17% for HSE06-D3. In 70 random cases, two searches that were at least as thorough as this one differed by over 0.05 eV in five (by up to 1.2 eV, or about 50%), and in a sixth only one of them found a minimum with the molecule whole. So a lower structure is missed in a few per cent or more. In 25 cases, 1.3 to 2 times the area moved the energy by 0.02 eV on average (1%), and 0.19 at most. In 27 cases on nine crystalline faces, a slab half as thick again moved it by 0.01 eV on average (1%) and 0.08 at most, but on rutile TiO₂(110) the thickness moved it by up to 0.3 eV (12%)."}, "adsorption_energy_eV": {"CCSD(T)-corrected": -0.89, "RPA+rSE": -0.96, "RPA": -0.83, "r²SCAN+rVV10": -1.01, "rev-vdW-DF2": -0.94, "RPBE-D3": -0.87, "HSE06-D3": -1.06, "ωB97M-V": -1.01}, "agreement": "All the methods agree on the sign.", "by_how_much_each_binds_more_than_that_CCSD(T)_value_percent": {"RPA+rSE": 8, "RPA": -7, "r²SCAN+rVV10": 13, "rev-vdW-DF2": 6, "RPBE-D3": -2, "HSE06-D3": 19, "ωB97M-V": 13}, "parts_of_RPA+rSE_eV": {"without_correlation": 0.03, "RPA_correlation": -0.86, "single_excitations": -0.13}, "the_cluster": {"adsorption_energy_on_it_alone_eV": {"r²SCAN+rVV10": -0.94, "ωB97M-V": -0.92, "Hartree–Fock": -0.06, "MP2": -0.88, "RPA": -0.75, "RPA+rSE": -0.95, "CCSD(T)": -0.87}, "the_slab's_CCSD(T)_value_with_r²SCAN+rVV10_in_place_of_RPA+rSE_eV": -0.94, "whole_counterpoise_correction_of_extrapolated_MP2_eV": 0.021, "largest_T1_diagnostic": 0.016, "structure": {"about": "In Å, with z along the outward normal. The cluster's last 15 H are its caps.", "adsorbate": ["C 0.00 0.00 0.00", "C -0.45 1.40 0.24", "O 0.39 2.34 0.12", "C -1.81 1.68 0.52", "C -2.27 2.98 0.51", "C -3.69 3.37 0.56", "O -1.41 3.99 0.38", "H 1.01 -0.15 0.38", "H 0.03 -0.16 -1.08", "H -0.68 -0.73 0.42", "H -2.52 0.87 0.60", "H -3.99 3.82 -0.39", "H -4.34 2.52 0.75", "H -3.85 4.13 1.33", "H -0.49 3.53 0.28"], "cluster": ["Si -0.83 2.08 -3.55", "Si -4.53 5.26 -3.61", "O 0.64 1.46 -3.37", "O -3.07 4.60 -3.49", "O -0.75 3.62 -3.05", "Si -1.56 5.02 -3.09", "Si 2.19 1.85 -3.06", "O -0.72 -2.05 -3.06", "Si -3.13 0.23 -2.71", "Si -6.81 3.50 -2.64", "Si 0.60 -2.92 -2.69", "O -1.85 1.23 -2.62", "O -5.53 4.49 -2.60", "O 1.85 -1.90 -2.60", "O -1.49 5.82 -1.68", "O 2.39 2.58 -1.62", "H -1.51 5.28 -0.87", "H 1.73 2.39 -0.92", "O -3.38 -0.53 -1.29", "H -3.28 -1.49 -1.30", "H -1.28 1.94 -4.96", "H -5.04 5.09 -4.99", "H -4.40 6.69 -3.22", "H -0.99 5.95 -4.10", "H 2.73 2.79 -4.08", "H 2.93 0.57 -3.12", "H -1.40 -2.05 -3.74", "H -2.94 -0.79 -3.77", "H -4.33 1.04 -3.01", "H -6.62 2.46 -3.68", "H -8.03 4.26 -3.01", "H -6.93 2.93 -1.28", "H 0.83 -3.96 -3.73", "H 0.27 -3.57 -1.40", "H 2.47 -1.43 -3.17"]}}, "run_times": ["r²SCAN+rVV10 and ωB97M-V on capped clusters or the free adsorbate, in a quadruple-zeta basis, in the DFT code (50 atoms): 10 s on one H200.", "r²SCAN+rVV10 and ωB97M-V on capped clusters or the free adsorbate, in a quadruple-zeta basis, in the DFT code (15 atoms): 6 s on 16 vCPUs (AMD EPYC).", "MP2 on capped clusters or the adsorbate, in triple- and quadruple-zeta bases, in the DFT code (50 atoms): 123 s on one H200.", "MP2 on capped clusters or the adsorbate, in triple- and quadruple-zeta bases, in the DFT code (15 atoms): 9 s on 16 vCPUs (AMD EPYC).", "the RPA on PBEsol's orbitals, for capped clusters or the adsorbate, in triple- and quadruple-zeta bases, in the DFT code (50 atoms): 130 s on one H200.", "the RPA on PBEsol's orbitals, for capped clusters or the adsorbate, in triple- and quadruple-zeta bases, in the DFT code (15 atoms): 10 s on 16 vCPUs (AMD EPYC).", "CCSD(T) on capped clusters or the free adsorbate, in a triple-zeta basis, in the DFT code (50 atoms): 42 s on one H200.", "CCSD(T) on capped clusters or the free adsorbate, in a triple-zeta basis, in the DFT code (15 atoms): 22 s on 16 vCPUs (AMD EPYC).", "the RPA on PBEsol's orbitals, in the DFT code, 2 runs (112 to 127 atoms): 76 to 83 s each on one H200.", "the RPA on PBEsol's orbitals, for the free adsorbate, in the DFT code (15 atoms): 66 s on one H100."]}